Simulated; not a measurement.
{"formula": "Fe2GaO2(BO3)", "space_group": "Pbam", "property": "orbital make-up of the electronic states", "method": {"name": "r²SCAN+U (U = 2.5 eV on Fe), with Löwdin's projections of the states", "program": "our DFT code", "known_error": "In our tests on eleven compounds of Cr to Ni, VASP's U, which acts on other orbitals than our DFT code's, gave the d states 1 to 9 points more of the valence edge, in one made the lowest empty state another band's, and moved the d states' centre up by up to 0.4 eV and the anion's p down by up to 0.6 in the five where those were compared, while another choice of orbitals often changes a share by 10 to 60% of itself."}, "notes": ["Our DFT code projects the states on free atoms' orbitals, made orthogonal by Löwdin's method, and our own script averages over energy, so counts and shares are approximate.", "A shell's centre is the mean energy of the middle 80% of its filled states, over all its element's atoms, and its marks are the means around their 10% and 90% points. Its count includes its share of the bonds, so a formally empty shell has one too.", "What a shell has below the lowest energy that is counted, as in the 2s bands of N, O and F, is left out, so its count can be short.", "Energies are from the valence-band top, and states are counted down to −12 eV, or −17 for Ga 4s. A shell may have gaps between its marks, so its centre is a mean and needn't be a level. Weight in a distant band can pull a mark far out, and the centre too.", "The U lowers the filled states of the shell that it acts on and raises the empty ones, so these figures depend on its size.", "The shares of the highest filled and the lowest empty state are means over any states that are degenerate with them. Those within 0.3 eV can differ, since a flatter band nearby can outweigh that state.", "The remaining notes are on the crystal's structure and ground state.", "In our tests on oxides, the gap in r²SCAN with a U missed measured ones by 0.5 eV on average, and was about as often too wide as too narrow.", "r²SCAN+U can choose the wrong magnetic order, or give one to a crystal that really has none."], "caution": "Some of these results are doubtful; see the notes after them.", "values": {"filled_shells": {"Fe 3d": {"electrons_per_atom": 6.2, "centre_eV": -3.76, "lower_mark_eV": -6.6, "upper_mark_eV": -0.9}, "Ga 4s": {"electrons_per_atom": 0.5, "centre_eV": -8.02, "lower_mark_eV": -9.4, "upper_mark_eV": -5.0}, "Ga 4p": {"electrons_per_atom": 0.8, "centre_eV": -6.2, "lower_mark_eV": -8.5, "upper_mark_eV": -3.7}, "B 2p": {"electrons_per_atom": 1.0, "centre_eV": -6.84, "lower_mark_eV": -8.3, "upper_mark_eV": -4.1}, "O 2p": {"electrons_per_atom": 5.1, "centre_eV": -5.08, "lower_mark_eV": -8.3, "upper_mark_eV": -2.5}}, "shares_within_0.3_eV_of_the_valence_band_top_percent": {"Fe 3d": 94, "O 2p": 5}, "shares_within_0.3_eV_of_the_conduction_band_bottom_percent": {"Ga 4s": 20, "Fe 3d": 15, "O 2p": 6, "Ga 4p": 1, "the rest": 57}, "shares_of_the_highest_filled_state_percent": {"Fe 3d": 94, "O 2p": 5}, "shares_of_the_lowest_empty_state_percent": {"Ga 4s": 20, "Fe 3d": 11, "O 2p": 4, "the rest": 64}, "other_spins_edge_below_the_valence_band_top_eV": 0.28, "other_spins_edge_above_the_conduction_band_bottom_eV": 0.13, "top_and_bottom_have_opposite_spins": true}, "structure": {"cell": {"a": 9.603, "b": 12.275, "c": 3.01}, "sites": [["Fe", "2a", 0, 0, 0], ["Fe", "2d", 0, 0.5, 0.5], ["Fe", "4g", -0.0061, 0.2741, 0], ["Ga", "4h", 0.2409, 0.1165, 0.5], ["B", "4h", 0.2385, 0.8643, 0.5], ["O", "4g", 0.1105, 0.1416, 0], ["O", "4g", 0.1262, 0.5858, 0], ["O", "4h", 0.1188, 0.3633, 0.5], ["O", "4h", 0.1629, 0.9604, 0.5], ["O", "4h", 0.1681, 0.7662, 0.5]], "relaxed_in": "r²SCAN+U (U = 2.5 eV on Fe)", "starting_structure": "a calculated one from the Materials Project"}, "ground_state": {"method": "r²SCAN+U", "program": "our DFT code", "energy_above_hull_meV_per_atom": 0, "magnetic_order": "ferrimagnetic", "kind_of_order_is_decided_in_this_method": false}, "notes_on_the_results": {"notes": ["The rest of the states lies in shells that aren't named, such as most elements' outer s, or in no orbital, as between the atoms. At the conduction-band bottom it is so large that the named shells are a poor description. Most metals' empty p shells aren't projected on, so their neighbours' counts and shares take in part of that weight.", "The remaining notes are on the crystal's structure and ground state.", "The lowest calculated mixture of competing phases rests on the fitted energy of Fe, with which that metal's compounds are usually off by 0.1 eV for each of its atoms, and seldom by over 0.3. Alloys and other metal-rich compounds of Fe are left out in r²SCAN+U, and one of them might lower the mixture.", "The magnetic order is undecided, since the lowest states are too close to rank with confidence.", "The gap depends on the order: in r²SCAN+U and on the same k-points, another state, with opposed spins and no net moment, has a gap that is 0.06 eV wider.", "The electrons with a U may settle in several states, and this is the lowest that a search found in this cell."]}, "run_times": {"this_property": ["Our DFT code, r²SCAN+U single point with density of states (36 atoms, 72 k-points, 540-point k-mesh for the density of states, spin-polarised): 2.6 min on 16 vCPUs (AMD EPYC)."]}}